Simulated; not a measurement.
{"series": "Ions by the loss of X from CHClX, in the gas", "what_changes": "the ligand X", "about": "These values are gathered from the members' own records, and the series may have further members that aren't given here. A pair of members is compared in the methods that have both. The methods disagree on it if two put it in opposite orders, each by more than any stated margin, and it's otherwise too close to tell if one is within that margin. Signs are counted likewise. A percentage is null where the mean size is within the margin. Agreement between methods doesn't show that they're right.", "quantities": [{"quantity": "the threshold at 0 K of dissociative attachment, with the electron on what is lost, in eV", "methods_and_checks": ["A threshold is the least energy that an electron has to bring for the parts at rest, with no barrier or resonance calculated, and a negative one means that the step gives out energy. Single points in PySCF, in a triple-zeta basis with diffuse functions (quadruple zeta for CCSD(T)), on ωB97X-D3(BJ) structures, with a shared spin–orbit shift and, unless the value is vertical, zero-point energy. A member may never have been made. Each ion has the lowest form that any start reached. Other isomers weren't searched for, and may lie lower. Thresholds of attachment aren't checked against measurements."], "members": [{"member": "e⁻ + CHFCl → CHCl + F⁻ (X = F)", "note": "The methods disagree on the spin of CHCl: the triplet is lower in PBE0-D3(BJ), by up to 0.04 eV. The relaxed CHCl is taken as the singlet in every method. In the reference determinant of CCSD(T), CHCl is a mixture of spins (⟨S²⟩ is 0.42, against 0.00 for a pure singlet), which makes CCSD(T) less sure.", "ωB97M-V": 1.47, "PBE0-D3(BJ)": 1.83, "r²SCAN-D4": 1.7, "B2GP-PLYP-D3(BJ)": 1.52, "CCSD(T)": 1.44}, {"member": "e⁻ + CHClBr → CHCl + Br⁻ (X = Br)", "note": "The methods disagree on the spin of CHCl: the triplet is lower in PBE0-D3(BJ), by up to 0.04 eV. The relaxed CHCl is taken as the singlet in every method. In the reference determinant of CCSD(T), CHCl is a mixture of spins (⟨S²⟩ is 0.42, against 0.00 for a pure singlet), which makes CCSD(T) less sure.", "ωB97M-V": -0.37, "PBE0-D3(BJ)": 0.0, "r²SCAN-D4": -0.18, "B2GP-PLYP-D3(BJ)": -0.23, "CCSD(T)": -0.35}, {"member": "e⁻ + CHClI → CHCl + I⁻ (X = I)", "note": "The methods disagree on the spin of CHCl: the triplet is lower in PBE0-D3(BJ), by up to 0.04 eV. The relaxed CHCl is taken as the singlet in every method. In the reference determinant of CCSD(T), CHCl is a mixture of spins (⟨S²⟩ is 0.42, against 0.00 for a pure singlet), which makes CCSD(T) less sure.", "ωB97M-V": -0.68, "PBE0-D3(BJ)": -0.3, "r²SCAN-D4": -0.49, "B2GP-PLYP-D3(BJ)": -0.49, "CCSD(T)": -0.62}], "agreement": {"margin": 0.05, "all methods": {"on_each_member's_sign": {"agree": 2, "disagree": 0, "too_close_to_tell": 1}, "on_each_pair's_order": {"agree": 3, "disagree": 0}}, "PBE0-D3(BJ) against ωB97M-V": {"on_each_member's_sign": {"agree": 2, "disagree": 0, "too_close_to_tell": 1}, "on_each_pair's_order": {"agree": 3, "disagree": 0}, "mean_difference": 0.37, "mean_absolute_difference_as_percent_of_the_mean_size": 44.0, "mean_absolute_difference_in_changes_between_members_as_percent_of_their_mean_size": 0.9}, "r²SCAN-D4 against ωB97M-V": {"on_each_member's_sign": {"agree": 3, "disagree": 0}, "on_each_pair's_order": {"agree": 3, "disagree": 0}, "mean_difference": 0.203, "mean_absolute_difference_as_percent_of_the_mean_size": 24.2, "mean_absolute_difference_in_changes_between_members_as_percent_of_their_mean_size": 1.9}, "B2GP-PLYP-D3(BJ) against ωB97M-V": {"on_each_member's_sign": {"agree": 3, "disagree": 0}, "on_each_pair's_order": {"agree": 3, "disagree": 0}, "mean_difference": 0.127, "mean_absolute_difference_as_percent_of_the_mean_size": 15.1, "mean_absolute_difference_in_changes_between_members_as_percent_of_their_mean_size": 6.5}, "CCSD(T) against ωB97M-V": {"on_each_member's_sign": {"agree": 3, "disagree": 0}, "on_each_pair's_order": {"agree": 3, "disagree": 0}, "mean_difference": 0.0167, "mean_absolute_difference_as_percent_of_the_mean_size": 4.4, "mean_absolute_difference_in_changes_between_members_as_percent_of_their_mean_size": 4.2}}}, {"quantity": "the threshold at 0 K of dissociative ionisation, in eV", "methods_and_checks": ["A threshold is the least energy that an electron has to bring for the parts at rest, with no barrier or resonance calculated, and a negative one means that the step gives out energy. Single points in PySCF, in a triple-zeta basis with diffuse functions (quadruple zeta for CCSD(T)), on ωB97X-D3(BJ) structures, with a shared spin–orbit shift and, unless the value is vertical, zero-point energy. A member may never have been made. Each ion has the lowest form that any start reached. Other isomers weren't searched for, and may lie lower. The check that follows covers only the members that are marked as within it. On 16 measured thresholds of dissociative ionisation (of halomethanes, three hydrides and three carbonyls), ωB97M-V is off by a mean of 0.25 eV (2.1%), which passes the limit of 3% that was set beforehand, as do its trends."], "members": [{"member": "e⁻ + CHFCl → CHCl⁺ + F + 2 e⁻ (X = F)", "ωB97M-V": 13.95, "PBE0-D3(BJ)": 14.04, "r²SCAN-D4": 14.07, "B2GP-PLYP-D3(BJ)": 13.87, "CCSD(T)": 13.91}, {"member": "e⁻ + CHClBr → CHCl⁺ + Br + 2 e⁻ (X = Br)", "ωB97M-V": 12.0, "PBE0-D3(BJ)": 12.25, "r²SCAN-D4": 12.23, "B2GP-PLYP-D3(BJ)": 12.01, "CCSD(T)": 12.04}, {"member": "e⁻ + CHClI → CHCl⁺ + I + 2 e⁻ (X = I)", "ωB97M-V": 11.39, "PBE0-D3(BJ)": 11.65, "r²SCAN-D4": 11.6, "B2GP-PLYP-D3(BJ)": 11.43, "CCSD(T)": 11.44}], "agreement": {"margin": 0.05, "all methods": {"on_each_member's_sign": {"agree": 3, "disagree": 0}, "on_each_pair's_order": {"agree": 3, "disagree": 0}}, "PBE0-D3(BJ) against ωB97M-V": {"on_each_member's_sign": {"agree": 3, "disagree": 0}, "on_each_pair's_order": {"agree": 3, "disagree": 0}, "mean_difference": 0.2, "mean_absolute_difference_as_percent_of_the_mean_size": 1.6, "mean_absolute_difference_in_changes_between_members_as_percent_of_their_mean_size": 6.6}, "r²SCAN-D4 against ωB97M-V": {"on_each_member's_sign": {"agree": 3, "disagree": 0}, "on_each_pair's_order": {"agree": 3, "disagree": 0}, "mean_difference": 0.187, "mean_absolute_difference_as_percent_of_the_mean_size": 1.5, "mean_absolute_difference_in_changes_between_members_as_percent_of_their_mean_size": 4.3}, "B2GP-PLYP-D3(BJ) against ωB97M-V": {"on_each_member's_sign": {"agree": 3, "disagree": 0}, "on_each_pair's_order": {"agree": 3, "disagree": 0}, "mean_difference": -0.01, "mean_absolute_difference_as_percent_of_the_mean_size": 0.3, "mean_absolute_difference_in_changes_between_members_as_percent_of_their_mean_size": 4.7}, "CCSD(T) against ωB97M-V": {"on_each_member's_sign": {"agree": 3, "disagree": 0}, "on_each_pair's_order": {"agree": 3, "disagree": 0}, "mean_difference": 0.0167, "mean_absolute_difference_as_percent_of_the_mean_size": 0.3, "mean_absolute_difference_in_changes_between_members_as_percent_of_their_mean_size": 3.5}}}, {"quantity": "the threshold at 0 K of dissociative attachment, with the electron on what remains, in eV", "methods_and_checks": ["A threshold is the least energy that an electron has to bring for the parts at rest, with no barrier or resonance calculated, and a negative one means that the step gives out energy. Single points in PySCF, in a triple-zeta basis with diffuse functions (quadruple zeta for CCSD(T)), on ωB97X-D3(BJ) structures, with a shared spin–orbit shift and, unless the value is vertical, zero-point energy. A member may never have been made. Each ion has the lowest form that any start reached. Other isomers weren't searched for, and may lie lower. Thresholds of attachment aren't checked against measurements."], "members": [{"member": "e⁻ + CHFCl → CHCl⁻ + F (X = F)", "ωB97M-V": 3.63, "PBE0-D3(BJ)": 3.71, "r²SCAN-D4": 3.69, "B2GP-PLYP-D3(BJ)": 3.62, "CCSD(T)": 3.55}, {"member": "e⁻ + CHClBr → CHCl⁻ + Br (X = Br)", "ωB97M-V": 1.69, "PBE0-D3(BJ)": 1.92, "r²SCAN-D4": 1.85, "B2GP-PLYP-D3(BJ)": 1.76, "CCSD(T)": 1.68}, {"member": "e⁻ + CHClI → CHCl⁻ + I (X = I)", "ωB97M-V": 1.07, "PBE0-D3(BJ)": 1.32, "r²SCAN-D4": 1.22, "B2GP-PLYP-D3(BJ)": 1.18, "CCSD(T)": 1.08}], "agreement": {"margin": 0.05, "all methods": {"on_each_member's_sign": {"agree": 3, "disagree": 0}, "on_each_pair's_order": {"agree": 3, "disagree": 0}}, "PBE0-D3(BJ) against ωB97M-V": {"on_each_member's_sign": {"agree": 3, "disagree": 0}, "on_each_pair's_order": {"agree": 3, "disagree": 0}, "mean_difference": 0.187, "mean_absolute_difference_as_percent_of_the_mean_size": 8.8, "mean_absolute_difference_in_changes_between_members_as_percent_of_their_mean_size": 6.6}, "r²SCAN-D4 against ωB97M-V": {"on_each_member's_sign": {"agree": 3, "disagree": 0}, "on_each_pair's_order": {"agree": 3, "disagree": 0}, "mean_difference": 0.123, "mean_absolute_difference_as_percent_of_the_mean_size": 5.8, "mean_absolute_difference_in_changes_between_members_as_percent_of_their_mean_size": 3.9}, "B2GP-PLYP-D3(BJ) against ωB97M-V": {"on_each_member's_sign": {"agree": 3, "disagree": 0}, "on_each_pair's_order": {"agree": 3, "disagree": 0}, "mean_difference": 0.0567, "mean_absolute_difference_as_percent_of_the_mean_size": 3.0, "mean_absolute_difference_in_changes_between_members_as_percent_of_their_mean_size": 4.7}, "CCSD(T) against ωB97M-V": {"on_each_member's_sign": {"agree": 3, "disagree": 0}, "on_each_pair's_order": {"agree": 3, "disagree": 0}, "mean_difference": -0.0267, "mean_absolute_difference_as_percent_of_the_mean_size": 1.6, "mean_absolute_difference_in_changes_between_members_as_percent_of_their_mean_size": 3.5}}}]}